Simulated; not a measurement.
{"formula": "K2AuI", "space_group": "P2_1/m", "property": "effective masses", "method": {"name": "r²SCAN+rVV10 without spin–orbit coupling or phonons, as the bare bands' conductivity masses, averaged over each edge's carriers at 300 K", "program": "The DFT code and BoltzTraP2 26.3.1", "known_error": "In our tests against HSE06 with spin–orbit coupling, r²SCAN's mean masses were 8% off for the electrons of 12 semiconductors and 13% off for the holes of nine, which were mostly too light."}, "notes": ["A carrier's mass is the harmonic mean over directions.", "The distance to the next band is the least at one k-point, among the states within 0.1 eV of the edge.", "Spin–orbit coupling on its heavy atoms can change the masses markedly.", "Coordinates of k are in the reciprocal axes of the conventional cell.", "The remaining notes are on the crystal's structure and ground state.", "In our tests on compounds of Rh, Ir, Pd, Pt or Au with oxygen or a halogen, the gap in r²SCAN+rVV10 was typically 30 to 50% narrower than HSE06's, which may itself be too wide."], "structure": {"cell": {"a": 6.698, "b": 4.884, "c": 9.128, "beta": 102.71}, "sites": [["K", "2e", 0.1708, 0.25, 0.1414], ["K", "2e", 0.3019, 0.25, 0.6885], ["Au", "2e", 0.6206, 0.25, 0.0355], ["I", "2e", 0.7761, 0.25, 0.5946]], "relaxed_in": "r²SCAN+rVV10", "starting_structure": "a calculated one from the Alexandria database"}, "values": {"electron_mass_mₑ": 0.54, "electron_masses_by_direction_mₑ": {"along b": 0.26, "along a": 0.61, "normal to the ab plane": 28}, "electron_density_of_states_mass_mₑ": 1.9, "effective_density_of_conduction_states_at_300_K_per_cm3": 6.4e+19, "conduction_bottom_at": "near k = (0.5, 0.35, −0.5)", "distance_to_the_next_conduction_band_eV": 0.78, "hole_mass_mₑ": 2.0, "hole_masses_by_direction_mₑ": {"at 2° from the normal to the bc plane": 1.2, "along b": 2.9, "at 2° from c": 3.3}, "hole_density_of_states_mass_mₑ": 3.6, "effective_density_of_valence_states_at_300_K_per_cm3": 1.7e+20, "valence_top_at": "near k = (0.11, 0.02, −0.36)", "distance_to_the_next_valence_band_eV": 1.72}, "ground_state": {"method": "r²SCAN+rVV10", "program": "dft", "energy_above_hull_meV_per_atom": 40, "magnetic_order": "none"}, "run_times": {"this_property": ["r²SCAN+rVV10 single point with band energies, 6 runs (8 atoms, 36 k-points): from 8 s (bands at 56 k-points) to 28 s (bands at 320 k-points) on 16 vCPUs, summing to 98 s.", "r²SCAN+rVV10 single point with band energies (8 atoms, 36 k-points, bands at 1 k-point): 11 s on 4 vCPUs (Intel Xeon).", "BoltzTraP2, band interpolation and Boltzmann transport (8 atoms, 3 bands, 810 irreducible k-points): 21 s on 4 vCPUs (AMD EPYC).", "Together these used 28 vCPU-minutes."]}}